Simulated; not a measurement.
{"formula": "Na3AuO2", "space_group": "Ibam", "property": "band gap", "method": {"name": "HSE06, without phonons or spin–orbit coupling, but for the values that name the coupling", "program": "dft", "known_error": "In our tests on 150 semiconductors to which it gave 1 to 4 eV, HSE06 missed the measured gap by 0.3 eV on average, and was up to about 1 eV too narrow in ionic ones."}, "notes": ["HSE06's band edges were sought on its k-mesh, at points where the ground state's bands lie at or near their edges, and where its own levels pointed to a narrower gap. So a place that symmetry doesn't fix is usually taken from those bands, and is only rough.", "The change that spin–orbit coupling makes to the gap is from HSE06 made self-consistent with it.", "In our tests on 16 gaps under 4 eV, HSE06 with the coupling was 0.2 eV narrower than measured on average, and it can be 1 eV narrower in an ionic crystal.", "Coordinates of k are in the reciprocal axes of the conventional cell."], "values": {"band_gap_eV": 2.44, "gap_type": "indirect", "valence_top_at": "zone-boundary point k = (0, 1, 0)", "conduction_bottom_at": "near k = (0, 0.22, 0)", "least_direct_gap_eV": 2.59, "least_direct_gap_at": "near k = (0, 0.22, 0)", "band_gap_with_spin_orbit_eV": 2.34, "least_direct_gap_with_spin_orbit_eV": 2.48}, "structure": {"cell": {"a": 5.356, "b": 10.694, "c": 6.062}, "sites": [["Na", "4a", 0, 0, 0.25], ["Na", "8g", 0, 0.2632, 0.25], ["Au", "4d", 0.5, 0, 0], ["O", "8j", 0.226, 0.1356, 0]], "relaxed_in": "r²SCAN", "starting_structure": "a calculated one from the Alexandria database"}, "ground_state": {"method": "r²SCAN", "program": "dft", "energy_above_hull_meV_per_atom": 0, "band_gap_eV": 1.78, "band_gap_with_spin_orbit_eV": 1.68, "magnetic_order": "none"}, "run_times": {"this_property": ["HSE06 single point with band energies, 2 runs (12 atoms): 5 s (3×3×3 k-mesh, bands at 2 k-points) and 15 s (75 k-points, bands at 4 k-points) on 16 vCPUs.", "HSE06+SOC single point with band energies (12 atoms, 3×3×3 k-mesh, bands at 2 k-points): 79 s on 16 vCPUs (Intel Xeon).", "Together these used 26 vCPU-minutes."]}}